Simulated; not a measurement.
{"formula": "Ag2In2Te3Se", "space_group": "C2", "property": "large polarons", "method": {"name": "r²SCAN+rVV10, by Fröhlich's model and Feynman's solution of it, from the band masses, the Born charges and the vibrations at Γ, with the response to a field in r²SCAN", "program": "dft", "known_error": "In our tests on six simple semiconductors and halides, the electrons' coupling lay within 20% of the value that follows from measurements in five (listed by Devreese, arXiv:cond-mat/0004497) and was half of it in CuCl (whose measured phonon we took from memory), and holes, edges of d or f bands and compounds of Pb, Bi or Po weren't tested."}, "notes": ["Spin–orbit coupling is left out. Where an edge is made of the levels of In or Te or Se, other than s levels, it can change that carrier's mass severalfold, and the other values change with the mass.", "Masses are in electron masses, at the polar phonons' energy from each band edge, and α is the Fröhlich coupling. The model leaves out short-range forces, which can trap a carrier whatever its α.", "The remaining notes are on the crystal's structure and ground state.", "r²SCAN+rVV10 puts Cu's and Ag's filled d levels too high, so such a compound's gap is typically 0.6 to 1.1 eV too narrow, and can close.", "With spin–orbit coupling a gap in r²SCAN+rVV10 is usually too narrow, so it needn't be nearer the real one than the gap without."], "caution": "Some of these results are doubtful; see the notes after them.", "values": {"electron_frohlich_coupling": 0.146, "electron_polaron_binding_meV": 3.0, "electron_polaron_mass_m_e": 0.066, "hole_frohlich_coupling": 0.307, "hole_polaron_binding_meV": 6.4, "hole_polaron_mass_m_e": 0.29, "mean_longitudinal_polar_phonon_meV": 21}, "structure": {"cell": {"a": 13.973, "b": 6.412, "c": 6.362, "beta": 116.46}, "sites": [["Ag", "4c", 0.1181, 0, 0.8545], ["In", "4c", 0.1224, 0.4795, 0.381], ["Te", "2a", 0, 0.7389, 0], ["Te", "4c", 0.2502, 0.7359, 0.7578], ["Se", "2b", 0, 0.2462, 0.5]], "relaxed_in": "r²SCAN+rVV10", "starting_structure": "a calculated one from the Open Quantum Materials Database"}, "ground_state": {"method": "r²SCAN+rVV10", "program": "dft", "energy_above_hull_meV_per_atom": 6, "magnetic_order": "none"}, "notes_on_the_results": {"notes": ["ε∞ is 9.49 and ε₀ is 12.1, and 1/ε∞ − 1/ε₀, as a mean over directions, is 0.0226. The longitudinal polar modes that screen most lie between 16 and 26 meV.", "Electrons, at Γ: the conductivity mass is 0.064, and α uses ⟨√m⟩² = 0.062. Summed over the polar modes, α is 0.15, and with a mean phonon of 21 meV the length √(ħ/2mω) is 54.3 Å. The polaron is bound by 3.0 meV, and its mass is 0.066.", "Holes, at Γ: the conductivity mass is 0.27, and α uses ⟨√m⟩² = 0.28. Summed over the polar modes, α is 0.31, and with a mean phonon of 21 meV the length √(ħ/2mω) is 25.4 Å. The polaron is bound by 6.4 meV, and its mass is 0.29. With the band's anisotropy, the coupling adds to the polaron's mass, to first order, as α = 0.44 would in a round band. By direction and band, the masses run from about 0.057 to 0.66 or more, so one mass stands for them only roughly.", "Each band within 0.12 eV of an edge is calculated out to 0.4 Å⁻¹ from it, and interpolated smoothly between the calculated directions. The conductivity mass is from the carriers' mean squared speed in those bands, by Boltzmann's weights. Their kT is set to two fifths of the phonons' energy, so that a parabolic band's current would be carried at that energy.", "For the coupling and the range of masses, a band is taken as a parabola in each direction, which understates α and the polaron's mass where it flattens further out. Where it doesn't reach the phonons' energy, the parabola is fitted where it comes nearest to that, and is rough. In the coupling, a split-off band counts by its Boltzmann factor at 300 K, or is left out if it's over 0.04 eV away and flat in some direction. A polaron's mass is the conductivity mass times the factor that Feynman's whole solution gives for the ellipsoid that best fits its band.", "With so narrow a calculated gap, ε∞ and a light band's mass can be far off, and the polarons' values with them."]}, "run_times": {"this_property": ["r²SCAN+rVV10 finite-difference Γ-point phonons with their ground state (8 atoms, 147 k-points): 3.4 min on 16 vCPUs (AMD EPYC).", "r²SCAN DFPT permittivity and Born charges with their ground state (8 atoms, 147 k-points, further k-points of its own for the field's response): 3.6 min on 16 vCPUs (AMD EPYC).", "r²SCAN+rVV10 single point with band energies (8 atoms, 96 k-points, bands at 105 k-points): 24 s on 16 vCPUs (AMD EPYC).", "Together these used 2.0 vCPU-hours."]}}